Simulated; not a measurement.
{"formula": "ZnSnP14", "space_group": "Pnma", "property": "refractive index and optical absorption", "method": {"name": "r²SCAN by independent particles, moved to HSE06's gap, without excitons, local fields, phonons or spin–orbit coupling", "program": "dft", "known_error": "In our tests on 54 crystals with direct gaps over 1.2 eV, it missed the refractive index measured below the gap by 3% on average, while Abbe numbers were about a quarter too high, and absorption near the edge was often only half the measured."}, "notes": ["The onsets share the error of HSE06's gap. In our tests on 150 semiconductors to which it gave 1 to 4 eV, HSE06 missed the measured gap by 0.3 eV on average, and was up to about 1 eV too narrow in ionic ones.", "The remaining notes are on the crystal's structure and ground state.", "The gap in r²SCAN is typically 20 to 30% too narrow, by our tests."], "caution": "Some of these results are doubtful; see the notes after them.", "values": {"refractive_index_at_long_wavelengths": 3.16, "electronic_permittivity": 9.98, "refractive_index_at_589_nm": 3.7, "refractive_index_at_589_nm_by_polarisation": {"along a": 3.42, "along b": 3.92, "along c": 3.73}, "birefringence_at_long_wavelengths": 0.313, "birefringence_at_589_nm": 0.498, "abbe_number": null, "onset_of_direct_absorption_at_1_per_μm_eV": 2.1, "onset_above_band_gap_eV": 0.21, "onset_of_direct_absorption_at_10_per_μm_eV": 2.5, "direct_absorption_at_589_nm_per_μm": 1.1, "efficiency_of_an_ideal_solar_cell_0.5_μm_thick_by_direct_absorption_percent": 17.9}, "structure": {"cell": {"a": 12.928, "b": 9.809, "c": 10.717}, "sites": [["Zn", "4c", 0.1728, 0.25, -0.0061], ["Sn", "4c", 0.3252, 0.25, 0.5936], ["P", "4c", 0.0262, 0.25, 0.8453], ["P", "4c", 0.0951, 0.25, 0.3946], ["P", "4c", 0.3168, 0.25, 0.8468], ["P", "4c", 0.4516, 0.25, 0.2228], ["P", "8d", 0.0239, 0.5776, 0.8521], ["P", "8d", 0.0573, 0.0825, 0.7135], ["P", "8d", 0.0874, 0.5773, 0.4101], ["P", "8d", 0.1434, 0.0523, 0.1242], ["P", "8d", 0.1869, 0.0785, 0.3204]], "relaxed_in": "r²SCAN", "starting_structure": "a calculated one from the Materials Project"}, "ground_state": {"method": "r²SCAN", "program": "dft", "energy_above_hull_meV_per_atom": 0, "magnetic_order": "none"}, "notes_on_the_results": {"notes": ["Every transition is moved up by 0.45 eV, which makes the least direct gap 1.88 eV, as in HSE06. That is also its band gap.", "The transition across r²SCAN's least direct gap, at Γ, is forbidden or nearly so: its Kane energy 2|p|²/m is under 0.01 eV. The first transition at that point whose mean Kane energy is 1 eV or more lies 1.23 eV higher.", "Some polarisation reaches 1 per μm at 2.07 eV, and at 2.28 eV all of them do, a spread of 0.21 eV. By axis, it is first reached at 2.28 eV along a, 2.07 eV along b and 2.12 eV along c. In between, the strongest absorption falls back to 1.9 per μm, at 2.19 eV.", "Up to 9 eV, the mean ε₂, smoothed, has a peak of 17 at 5.6 eV.", "Light of 589 nm lies above the direct gap, so the index there is the real part of a complex one, which we haven't tested and which can change fast with the wavelength. The mean index rises by 0.5143 from 656 to 486 nm, for an Abbe number of 5.2, which doesn't count, since the crystal absorbs at or near those wavelengths.", "Sunlight (AM1.5G) offers 17.4 mA/cm² above the band gap of 1.88 eV, of which a film 500 nm thick on a mirror, with no reflection at its front, absorbs 12.4. With only the radiative loss of a perfect absorber with that gap, a film's efficiency would be 17.9%."]}, "run_times": {"this_property": ["HSE06 single point with band energies (64 atoms, 4 k-points, bands at 7 k-points): 83 s on 32 vCPUs (AMD EPYC).", "r²SCAN single point with independent-particle optics, 2 runs (64 atoms, 3×3×3 k-mesh): 60 s (1 k-point for the optics, 89 empty bands) and 24 min (255 empty bands) on 16 vCPUs (AMD EPYC).", "Together these used 7.4 vCPU-hours."]}}